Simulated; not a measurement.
{"formula": "ZrPt", "space_group": "Cmcm", "property": "relaxed structure and ground state", "method": {"name": "r²SCAN+D3", "program": "dft", "in_general": "The crystal is relaxed with density functional theory in a plane-wave PAW code, using r²SCAN+D3, with spin. That is r²SCAN, a meta-GGA functional, with the D3(BJ) correction for dispersion forces. DFT starts from a learned potential's guess (PET-MAD or PET-OMat) where that lies near the starting structure, and from the starting structure too where the guess goes far. A few collinear magnetic orders are tried wherever a moment survives, and the relaxation keeps the starting symmetry unless such an order lowers it. All this is at 0 K, for perfectly ordered crystals, without zero-point energy, spin–orbit coupling or a Hubbard U. D3 adds an attraction between pairs of atoms, whose strength goes by their elements and their numbers of neighbours. It is used with Becke–Johnson damping and without its three-body term. D4 has one, but its pair terms differ too, since they depend on charges and have other fitted numbers. In the binding between layers, chains or molecules, that difference outweighed the triples in about half of 38 crystals that we compared. For some elements the pairs' strength can change abruptly with the number of neighbours, which put steps of up to 75 meV per atom in the energies of their measured crystals as we scaled the cells. Such steps turned up with Cr, Mn, Fe, Co, Ni, Ge, Mo, Tc, Ru, Pd, In, Sn, W, Re, Tl and Pb, though seldom with some of them."}, "values": {"volume_Å3_per_atom": 18.87, "density_g_per_cm3": 12.6, "formation_energy_eV_per_atom": -1.196, "band_gap_eV": 0.0, "magnetic_order": "none"}, "structure": {"cell": {"a": 3.416, "b": 10.35, "c": 4.27}, "sites": [["Zr", "4c", 0, 0.1413, 0.25], ["Pt", "4c", 0, 0.4078, 0.25]], "relaxed_in": "r²SCAN+D3", "starting_structure": "a calculated one from the Materials Project", "before_relaxation": {"space_group": "Cmcm", "cell": {"a": 3.433, "b": 10.407, "c": 4.282}, "sites": [["Zr", "4c", 0, 0.1413, 0.25], ["Pt", "4c", 0, 0.4077, 0.25]]}}, "notes_on_the_results": {"notes": ["Relaxed ZrPt: space group Cmcm, 4 atoms in the primitive cell, 18.87 Å³ per atom, 12.60 g/cm³", "Neighbours: Zr has 7 Pt (1 at 2.76, 4 at 2.78 and 2 at 2.96 Å) and 8 Zr (2 at 3.42, 4 at 3.54 and 2 at 3.62 Å). Pt has 7 Zr (1 at 2.76, 4 at 2.78 and 2 at 2.96 Å) and 2 Pt at 2.86 Å.", "Formation energy: −1.196 eV per atom, from ω-Zr (space group P6/mmm; r²SCAN+D3 puts this form 16 meV per atom lower than hcp Zr) and fcc Pt (space group Fm-3m).", "Magnetism: no moments. No lower state came from starting with parallel spins.", "Band gap (r²SCAN+D3): none, so it is a metal. The density of states at the Fermi level, averaged over about 0.1 eV, is 0.37 per eV per atom."]}, "run_times": {"this_calculation": ["r²SCAN+D3 single point, 4 runs (4 atoms): from 4 s (420 k-points, light settings) to 9 s (420 k-points, spin-polarised, light settings) on 4 vCPUs, summing to 26 s.", "r²SCAN+D3 relaxation (4 atoms, 480 k-points, 6 steps): 8 s on 4 vCPUs (AMD EPYC).", "r²SCAN+D3 relaxation (4 atoms, 3,000 k-points, 7 steps): 11 s on 16 vCPUs (AMD EPYC).", "r²SCAN+D3 single point with band energies (4 atoms, 576 k-points, bands at 446 k-points): 10 s on 4 vCPUs (AMD EPYC).", "s-dftd3, D3 dispersion energies at several volumes (4 atoms): 1 s on 4 vCPUs (AMD EPYC).", "Together these used 5.9 vCPU-minutes."]}}